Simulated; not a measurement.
{"formula": "Ta2NbAl2", "space_group": "P4/mbm", "property": "optical response and colour of a metal", "method": {"name": "r²SCAN", "program": "dft", "known_error": "In our tests on 21 metals, its reflectance near 633 nm missed the measured one by 4 percentage points in the median, but by 19 to 28 in copper, TiN and AuAl₂, and in an earlier test by 38 in VN."}, "notes": ["The spectrum is that of independent particles, without local fields or spin–orbit coupling. The free electrons' damping isn't calculated, but taken as 0.1 eV. The transitions between bands are smeared by 0.1 eV, and their lifetimes, which would smooth peaks and dips, are left out.", "A reflectance is a flat surface's at normal incidence, and the colour is that of its mirror reflection in daylight. They and ε are means over polarisations. The film is free-standing and has that mean ε, and the sunlight is AM1.5G. The sphere is far smaller than the wavelength, and a value for a range is a mean over photon energy.", "The lowest plasmon is taken as the first energy at which ε₁ rises through zero with an ε₂ under 2, or under 5 if that zero is sharp. The strongest peak of energy loss can lie far higher. Over 8 eV ε₁ often grazes zero, so the plasmon can be many eV wide, and another zero could have counted. Its energy hasn't been tested against measurement."], "values": {"unscreened_plasma_energy_of_free_electrons_eV": 3.69, "least_unscreened_plasma_energy_over_polarisations_eV": 2.94, "polarisation_of_plasmon_and_onset": "along c", "lowest_plasmon_eV": 19.33, "interband_onset_eV": null, "reflectance_percent": {"450 nm": 49, "550 nm": 49, "633 nm": 48, "650 nm": 49}, "permittivity_at_633_nm": {"ε1": 4.6, "ε2": 18}, "interband_ε2": {"0.5 eV": 48, "0.75 eV": 42, "1 eV": 31, "1.25 eV": 27, "1.5 eV": 23, "2 eV": 17, "3 eV": 16, "5 eV": 10}, "colour_CIELAB": {"L*": 75, "a*": -1, "b*": 0, "C*": 2}, "sunlight_absorbed_by_an_opaque_piece_percent": 46, "daylight_through_a_10_nm_film_percent": 23, "width_of_hyperbolic_range_eV": 0.0, "absorption_of_a_small_sphere_in_water_um2_per_um3": {"400 to 700 nm": 12, "700 to 1350 nm": 5.5}, "mean_interband_ε2_from_800_to_2500_nm": 33}, "structure": {"cell": {"a": 6.961, "c": 3.488}, "sites": [["Ta", "4g", 0.174, 0.674, 0], ["Nb", "2b", 0, 0, 0.5], ["Al", "4h", 0.3743, 0.8743, 0.5]], "relaxed_in": "r²SCAN", "starting_structure": "a calculated one from the Alexandria database"}, "ground_state": {"method": "r²SCAN", "program": "dft", "energy_above_hull_meV_per_atom": 72, "magnetic_order": "none"}, "notes_on_the_results": {"notes": ["The free electrons' plasma energy is 3.69 eV (2.9 across c and 4.8 along c). The plasmon is given for light polarised along c, where the crystal conducts best. That polarisation's ε₁ first rises through zero at 1.27 eV, but with an ε₂ of 18 that is too damped to count as a plasmon. The lowest zero that is sharp, or has little loss, is the plasmon at 19.33 eV.", "For light polarised along c, the ε₂ of the transitions between bands is already over 1 at 0.3 eV, the lowest energy that is looked at, so no onset is given. A clear window, in which it stays under 1 just above the plasmon, is looked for only where the plasmon lies under 5 eV.", "At 633 nm, depending on the polarisation, it reflects 49% across c and 47% along c, a contrast of 2 points.", "The absorption of a small sphere of it in water has no strong, clear peak between 0.5 and 5 eV, but rises to 51 μm² per μm³ by 5 eV. The sphere's plasmon needs ε₁ near −3.5 and a small ε₂.", "From 0.81 eV to 1.27 eV, ε₁ is negative for one polarisation and positive for another, and that is the widest of several such stretches. But to count as hyperbolic it has to be larger in size than ε₂ in both, and no such range is 0.05 eV wide. Within that stretch it comes nearest at 1.04 eV, where ε is 6.0 + 35i across c and −6.7 + 23i along c."]}, "run_times": {"this_property": ["r²SCAN single point with independent-particle optics (10 atoms, 350 k-points, 175-point k-mesh for the optics, 127 bands, k·p interpolation between the k-points): 80 s on 4 vCPUs (Intel Xeon)."]}}